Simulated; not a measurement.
{"formula": "MnFeGa", "space_group": "I4mm", "property": "Bader charges", "method": {"name": "r²SCAN, with Bader's analysis of the density", "program": "our DFT code", "known_error": "In our tests on over 100 crystals, our DFT code's and VASP's mean charges of an element differed by 0.01 e in the median, and by about 0.3 e at most, in perchlorates, where our DFT code's match a calculation with all the electrons."}, "notes": ["A Bader charge is not an oxidation state: in a salt it's usually smaller, and in an alloy it also counts how the atoms share the space.", "Our own script averages the atoms' charges, and gives any maximum of the density on a bond between two like atoms of a non-metal or metalloid to those atoms.", "Electrons between the atoms, as in an electride, count as an atom's unless the density has a maximum there.", "The remaining notes are on the crystal's structure and ground state.", "r²SCAN puts the magnetic metals Cr, Fe and Co too low in energy beside many of their compounds, so one that has been made can seem unstable, most of all where that element is among its competing phases.", "r²SCAN can give a metal moments that are too large, or that the real one lacks, and can choose the wrong order.", "r²SCAN's large moments on Mn made several metals' volumes over 5% too large in our tests."], "caution": "The crystal's structure or ground state is in some doubt; see the notes after the results.", "structure": {"cell": {"a": 3.067, "c": 8.495}, "sites": [["Mn", "2a", 0, 0, 0], ["Fe", "2a", 0, 0, 0.3345], ["Ga", "2a", 0, 0, 0.6767]], "relaxed_in": "r²SCAN", "starting_structure": "a calculated one from the Alexandria database"}, "values": {"mean_charges_e": {"Mn": 0.33, "Fe": -0.07, "Ga": -0.25}, "mean_basin_volumes_Å3": {"Mn": 12.3, "Fe": 13.0, "Ga": 14.7}}, "ground_state": {"method": "r²SCAN", "program": "our DFT code", "energy_above_hull_meV_per_atom": 98, "magnetic_order": "ferromagnetic"}, "notes_on_the_results": {"notes": ["The remaining notes are on the crystal's structure and ground state.", "The crystal's relaxation moved far from the starting structure.", "Another structure of this formula, one from OQMD in space group Pnma, lies 86 meV per atom below the crystal."]}, "run_times": {"this_property": ["Our DFT code, r²SCAN single point with Bader charges (3 atoms, 5,400 k-points, spin-polarised): 89 s on 4 vCPUs (AMD EPYC)."]}}